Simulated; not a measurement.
{"formula": "LuOsB2", "space_group": "Pnma", "property": "electric field gradients and quadrupole couplings", "method": {"name": "r²SCAN", "program": "dft", "known_error": "These runs use's own PAW data, which differ from the ground state's."}, "notes": ["The gradients are for atoms at rest. Vzz is the tensor's principal value of largest size. A coupling is the size of eQVzz/h, for the isotope's tabulated quadrupole moment Q (Stone, IAEA, INDC(NDS)-0833, 2021).", "Spin–orbit coupling is left out, which can move the gradients at and beside Lu and Os. In our tests it moved some heavy elements' by next to nothing, and Bi's in Bi₂Se₃ by over half.", "We haven't compared a gradient at Os with measurement, so the known error doesn't cover it."], "caution": "Some of these results are doubtful; see the notes after them.", "values": {"sites": {"Lu": {"Vzz_1e21_V_per_m2": 6.73, "asymmetry": 0.2, "isotope": "175Lu", "quadrupole_coupling_size_MHz": 568, "highest_NQR_line_MHz": 121}, "Os": {"Vzz_1e21_V_per_m2": 16.9, "asymmetry": 0.68, "Vzz_axis": "at 84° to its shortest bond (to B)", "isotope": "189Os", "quadrupole_coupling_size_MHz": 352, "highest_NQR_line_MHz": 189}, "B": {"Vzz_1e21_V_per_m2": 0.41, "asymmetry": 0.97, "isotope": "11B", "quadrupole_coupling_size_MHz": 0.403, "highest_NQR_line_MHz": 0.231}}}, "structure": {"cell": {"a": 5.778, "b": 5.244, "c": 6.282}, "sites": [["Lu", "4c", 0.01, 0.25, 0.1676], ["Os", "4c", 0.1769, 0.25, 0.6801], ["B", "8d", 0.1413, 0.5814, 0.4627]], "relaxed_in": "r²SCAN", "starting_structure": "a calculated one from the Materials Project"}, "ground_state": {"method": "r²SCAN", "program": "dft", "energy_above_hull_meV_per_atom": 0, "magnetic_order": "none"}, "notes_on_the_results": {"notes": ["By Löwdin's projections in the DFT code, Os's d orbitals hold 6.80 electrons, and dxy + dx²−y² − (dxz + dyz)/2 − dz² is −0.19, with z along the axis of Vzz. These counts move charge from anions to cations, so they compare only between sites with like neighbours, and to about 0.03 electron. A positive imbalance makes Vzz more positive, but uneven p orbitals, which aren't counted, often outweigh it.", "At Lu and B, a coarser mesh of k-points may change the gradient by up to a quarter, or by 0.04 × 10²¹ V/m² where it is small.", "Where the asymmetry is near 1, Vzz's sign and axis say little."]}, "run_times": {"this_property": ["r²SCAN single point with electric field gradients (16 atoms, 1,008 k-points): 2.3 min on 4 vCPUs (Intel Xeon).", "r²SCAN single point with electric field gradients on a coarser k-mesh as a check (16 atoms, 490 k-points): 92 s on 4 vCPUs (Intel Xeon).", "r²SCAN single point (16 atoms, 490 k-points): 20 s on 16 vCPUs (AMD EPYC).", "Together these used 21 vCPU-minutes."]}}